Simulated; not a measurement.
{"title": "The resistivity that dilute Y adds to W", "method": "Plane-wave PAW DFT in our DFT code, at 570 eV with a Fermi–Dirac smearing of 0.1 eV. In a small cell of 64 sites, r²SCAN relaxed each defect from one or more shaken starts with no symmetry, and the lowest end was searched for lower electronic and magnetic states in each functional but LAK, which is run without spin, and only where r²SCAN finds no moment. A moment that gains under 0.01 eV is dropped. That form, and up to two within 0.2 eV of it, were then relaxed with their symmetry held in a large cell of 216 sites at the crystal's own lattice, which chose between them. The resistivity is that of a lone defect in the infinite metal, to all orders in the large cell's self-consistent potential (on 4×4×4 k-points), and is averaged over its equivalent sites and orientations. One at.% is one defect for each 100 of the crystal's atoms. PBEsol, RPBE and LAK take the same structure, scaled to their own volume of the crystal. It's the cold, dilute limit, with no phonons, clusters or Kondo effect, and with no spin–orbit coupling unless that is named.", "our tests": "In our r²SCAN tests on about ten symmetric defects in six good metals, a denser mesh or a smearing of 0.04 eV changed the resistivity by at most 2%, and a cell of half the size by at most 4% (or 5% for one very weak scatterer). On 28 impurities' places, about twice as many fresh starts of the same kinds found nothing lower by more than about 0.01 eV, but other kinds of start often did. The functionals' spread is no bound on the error. Where H, B, C, N, O, F, P, S, Cl or Ar stands for a host atom, it was also searched from farther off that site. That found a lower form or pair at about one site in five, as their records say. Other guests had that search only in a few roomy hosts. About 600 of the searched sites also had a wider search in VASP, which led to a still lower form or pair at about 4% of them, so some of the rest probably have one too.", "lab check": "This method passed its lab check on elemental metals. The main method differed from the measured residual resistivities of 67 solutes and vacancies, in 12 elemental metals, by 30% on average, where our limit for passing is 35%. The 6 vacancies were off by a factor of 1.6 on average (5 too high), and the 12 solutes in cobalt by a factor of 1.6 on average (11 too low). The worst was a magnetic solute, too low by a factor of 4.9 in r²SCAN, but within a quarter in three other functionals. The main method differed from 6 less certain values, among them Ru's only two, by a factor of 2.3 on average. We found no measurement for Rh, Ir or a compound.", "host": {"formula": "W", "structure": "bcc", "space group": "Im-3m (229)", "a, b and c in r²SCAN, Å": [3.169, 3.169, 3.169]}, "defects": [{"defect": "Y on the W site", "the added resistivity in the dilute limit, in µΩ·cm per at.%, as a mean over directions": {"r²SCAN": 4.51, "PBEsol": 3.82, "RPBE": 4.16, "LAK": 5.67}, "the methods' range, as % of their mean": 41, "that resistivity from the small cell, in r²SCAN": {"relaxed": 4.26, "with the host's atoms left on their sites": 3.42, "relaxed, with spin–orbit coupling": 6.2}, "the relaxed defect, in r²SCAN": {"nearest atoms' distances from it, Å (and those of their sites in the perfect crystal)": ["8 W at 2.82 (2.74)", "6 W at 3.20 (3.17)"], "largest move of a host atom, Å": 0.07, "swelling of the crystal at a fixed number of sites, Å³, from the stress": 7.1, "Bader charge, e": 1.29}, "search": {"starts": 1}, "doubts": ["Some of these results are doubtful; see the notes after them."], "notes_on_the_results": {"doubts": ["Spin–orbit coupling, which these values lack, raises the small cell's by 46%."]}}], "series": ["The resistivity of Y in place of an atom in conductors for wiring", "The resistivity of foreign atoms on the W site of W"], "structures, in r²SCAN": {"crystal": {"primitive vectors, Å": [[-1.5845, 1.5845, 1.5845], [1.5845, -1.5845, 1.5845], [1.5845, 1.5845, -1.5845]], "atoms, Å": ["W 0 0 0"], "supercell, in primitive vectors": [[6, 0, 0], [0, 6, 0], [0, 0, 6]]}, "Y on the W site": {"place in the crystal, Å": [0.0, 0.0, 0.0], "nearest atoms, from there": ["Y 0 0 0", "W 1.628 1.628 -1.628", "W -1.628 -1.628 1.628", "W 1.628 -1.628 1.628", "W -1.628 1.628 -1.628", "W -1.628 1.628 1.628", "W 1.628 1.628 1.628", "W 1.628 -1.628 -1.628", "W -1.628 -1.628 -1.628", "W 3.195 0 0", "W -3.195 0 0", "W 0 3.195 0", "W 0 0 3.195", "W 0 -3.195 0", "W 0 0 -3.195", "W 0 -3.18 3.18", "W 0 3.18 -3.18", "W -3.18 0 3.18", "W 3.18 3.18 0", "W 3.18 0 3.18", "W -3.18 3.18 0", "W 0 3.18 3.18", "W 0 -3.18 -3.18", "W 3.18 0 -3.18", "W 3.18 -3.18 0", "W -3.18 0 -3.18", "W -3.18 -3.18 0"]}}, "run_times": ["r²SCAN relaxation of the perfect crystal in our DFT code (1 atoms): 5 s on 8 vCPUs (AMD EPYC).", "r²SCAN relaxations from several starts, without symmetry, in our DFT code (64 atoms): 629 s on 16 vCPUs (AMD EPYC).", "r²SCAN search for lower electronic states in our DFT code (64 atoms): 2,160 s on 16 vCPUs (Intel Xeon).", "PBEsol stresses of the perfect crystal, for its volume, in our DFT code (1 atoms): 7 s on 8 vCPUs (AMD EPYC).", "PBEsol search for lower electronic states in our DFT code (64 atoms): 207 s on 16 vCPUs (AMD EPYC 9755).", "RPBE stresses of the perfect crystal, for its volume, in our DFT code (1 atoms): 7 s on 8 vCPUs (AMD EPYC).", "RPBE search for lower electronic states in our DFT code (64 atoms): 216 s on 16 vCPUs (AMD EPYC).", "r²SCAN relaxation in our DFT code (216 atoms): 326 s on 16 vCPUs (AMD EPYC 9755).", "r²SCAN residual resistivity in our DFT code, 3 runs (64 to 216 atoms): 57 to 547 s each on 16 vCPUs (Intel Xeon 6975P-C).", "PBEsol residual resistivity in our DFT code (216 atoms): 678 s on 16 vCPUs (Intel Xeon Platinum 8488C).", "RPBE residual resistivity in our DFT code (216 atoms): 704 s on 16 vCPUs (AMD EPYC 9755).", "LAK stresses of the perfect crystal, for its volume, in our DFT code (1 atoms): 7 s on 8 vCPUs (AMD EPYC).", "LAK residual resistivity in our DFT code (216 atoms): 337 s on 16 vCPUs (AMD EPYC 9R45).", "r²SCAN+SOC residual resistivity in our DFT code (64 atoms): 470 s on 16 vCPUs (Intel Xeon 6975P-C).", "r²SCAN single point on the perfect supercell in our DFT code, 2 runs (64 to 216 atoms): 17 to 57 s each on 16 vCPUs (AMD EPYC).", "PBEsol single point on the perfect supercell in our DFT code (216 atoms): 54 s on 16 vCPUs (AMD EPYC).", "RPBE single point on the perfect supercell in our DFT code (216 atoms): 72 s on 16 vCPUs (AMD EPYC).", "r²SCAN stresses of the perfect crystal, for its volume, in our DFT code (1 atoms): 6 s on 8 vCPUs (AMD EPYC)."]}